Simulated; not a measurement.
{"formula": "Y3Rh9B2As", "space_group": "P-3m1", "property": "relaxed structure and formation energy", "method": {"name": "r²SCAN", "program": "dft", "known_error": "On alloys and other crystals with few anions or none in our tests, it missed measured formation enthalpies by 0.05 eV per atom and volumes by 1.5% on average. Its competing phases and elements may have used any of our builds. Put on one zero, their energies agreed within 0.13 meV per atom in nine of ten, but about one magnetic run in fifty ended in another state."}, "notes": ["A learned potential took the relaxation's first steps, and DFT finished it. No distortion of lower symmetry was looked for, except any that an order of spins or orbitals brings, so the crystal may be unstable against one.", "The hull is built from a list of measured and predicted phases of these elements, in the same method. Most of those were relaxed by a learned potential and then loosely by DFT, which in a few left the potential's cell as it was.", "In our tests the cohesive energies of 22 transition metals missed by 0.4 eV per atom on average, and a compound carries its elements' errors in proportion.", "The states at the Fermi level are averaged over about 0.1 eV.", "A label such as Y1 counts that element's sites, in the structure's order.", "Our list of phases has no other structure of this formula, so none was compared."], "values": {"formation_energy_eV_per_atom": -0.745, "energy_above_hull_meV_per_atom": 84, "cohesive_energy_eV_per_atom": 5.85, "band_gap_eV": 0.0, "states_at_fermi_level_per_eV_per_atom": 0.58, "unenhanced_sommerfeld_coefficient_mJ_per_K2_per_mol_of_atoms": 1.36, "density_g_per_cm3": 9.04, "volume_Å3_per_atom": 15.78, "magnetic_order": "none", "dimensions_of_bonding": 3, "is_polar": false, "nearest_neighbours_Å": {"Rh–B": 2.05, "Rh–As": 2.31, "Y–Rh": 3.01}, "neighbours": {"Y1": "12 Rh (6 at 3.01 and 6 at 3.03 Å) [cuboctahedron]", "Y2": "12 Rh (3 at 3.02, 6 at 3.03 and 3 at 3.09 Å)", "Rh1": "2 B at 2.05 Å (180° apart), 8 Rh (4 at 2.91 and 4 at 3.03 Å) and 4 Y (2 at 3.02 and 2 at 3.03 Å)", "Rh2": "1 B at 2.08 Å, 1 As at 2.31 Å (B–Rh–As 178°), 4 Rh (2 at 2.83 and 2 at 2.91 Å) and 4 Y (1 at 3.01, 2 at 3.03 and 1 at 3.09 Å)", "B": "6 Rh (3 at 2.05 and 3 at 2.08 Å) [BRh₆ octahedron, angles 86 to 95°]", "As": "6 Rh at 2.31 Å [AsRh₆ octahedron]"}, "lowest_mixture_of_other_formulas": [{"formula": "YRh3B", "space_group": "Pm-3m", "share_of_atoms": 0.51, "formation_energy_eV_per_atom": -0.828, "structure_is_from": "the Materials Project"}, {"formula": "Y2Rh6B", "space_group": "Fm-3m", "share_of_atoms": 0.282, "formation_energy_eV_per_atom": -0.753, "structure_is_from": "OQMD"}, {"formula": "Y6Rh20As13", "space_group": "P-3", "share_of_atoms": 0.153, "formation_energy_eV_per_atom": -0.912, "structure_is_by_analogy": true}, {"formula": "Y3Rh7As4", "space_group": "C2/m", "share_of_atoms": 0.055, "formation_energy_eV_per_atom": -0.99, "structure_is_from": "Alexandria"}], "energy_above_that_mixture_meV_per_atom": 84}, "structure": {"cell": {"a": 6.061, "c": 7.442}, "sites": [["Y", "1a", 0, 0, 0], ["Y", "2d", "1/3", "2/3", 0.3309], ["Rh", "3e", 0.5, 0, 0], ["Rh", "6i", 0.1776, 0.8224, 0.6826], ["B", "2d", "1/3", "2/3", 0.8553], ["As", "1b", 0, 0, 0.5]], "relaxed_in": "r²SCAN", "before_relaxation": {"source": "a calculated one from the Alexandria database", "space_group": "P-3m1", "cell": {"a": 6.11, "c": 7.518}, "sites": [["Y", "1a", 0, 0, 0], ["Y", "2d", "1/3", "2/3", 0.3312], ["Rh", "3e", 0.5, 0, 0], ["Rh", "6i", 0.1775, 0.8225, 0.6833], ["B", "2d", "1/3", "2/3", 0.855], ["As", "1b", 0, 0, 0.5]]}}, "notes_on_the_results": {"notes": ["The formation energy is relative to hcp Y (ferromagnetic in r²SCAN, unlike the real metal; the moments lower that metal by about 40 meV per Y atom), fcc Rh, α-rhombohedral B and black As (not its usual form).", "No lower state came from starting with parallel spins."]}, "run_times": {"relaxation_and_ground_state": ["The learned potential PET-MAD, first guess at the structure, which DFT may not use (15 atoms): 14 s on 4 vCPUs (AMD EPYC).", "r²SCAN single point, 4 runs (15 atoms): from 17 s (36 k-points, spin-polarised) to 44 s (144 k-points, spin-polarised, light settings) on 4 vCPUs (Intel Xeon), summing to 1.9 min.", "r²SCAN single point (15 atoms, 448 k-points): 9 s on 16 vCPUs (Intel Xeon).", "r²SCAN relaxation (15 atoms, 144 k-points, 5 steps): 14 s on 16 vCPUs (Intel Xeon).", "r²SCAN single point with band energies (15 atoms, 243 k-points, bands at 117 k-points): 16 s on 16 vCPUs (Intel Xeon).", "Together these used 19 vCPU-minutes."]}}